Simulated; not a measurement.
{"stack_from_the_bottom_up": "MoSi2(110) | one sheet of graphene | MoSi2(110)", "subject": "The electrical resistance and the adhesion of a thin crystalline layer between two conductors, as at the floor of a via in a chip's wiring.", "series": ["Conductors on both sides of one sheet of graphene (what changes is the conductor, and with it the match of the lattices)", "Liners between two crystals of MoSi2(110) (what changes is the liner, which is one sheet, a film of about 1 nm, or a few such films)"], "method": {"structure": "Plane-wave PAW r²SCAN+rVV10 in our DFT code, at 0 K, with a smooth cutoff centred on 450 eV and no spin–orbit coupling. The slab has 146 atoms and 69 Å², with vacuum beyond it and a dipole correction. Its crystals share one plane lattice, at which each bulk was relaxed along the normal. Each lead's outer planes keep that bulk's spacing, and the upper ones move as one block. The rest was relaxed with 12 k-points in the plane and 0.2 eV of Gaussian smearing, without spin.", "search": "The learned potentials PET-MAD-XS and PET-MAD proposed forms, in 405 relaxations and short anneals. Those varied each crystal's translation and twin, and the number of each lead's atoms at its face (by whole formula units), which come from or go to its bulk. 2 of 2 independent searches ended within 0.01 J/m² of PET-MAD's lowest. r²SCAN+rVV10 relaxed 3 forms, and the lowest that kept both leads' crystals whole is given, whose start PET-MAD had put 0.02 J/m² over its own. The faces, their terminations and orientation, and the repeat were chosen, and not searched. The interfaces were kept sharp, so mixing and reaction weren't tried.", "resistance": "Landauer transmission at zero bias between two semi-infinite perfect crystals, from plane-wave PAW DFT in our DFT code, in r²SCAN, PBEsol and LAK (the meta-GGA of Lebeda, Aschebrock and Kümmel), all on one structure. The junction's potential comes from a slab of 266 atoms, with about 15 Å or more of each crystal, k-points that span 38 Å or more, a Gaussian smearing of 0.1 eV and no search for lower electronic states. Each crystal's potential comes from a bulk run of its own. The plane waves fade out smoothly around 450 eV in r²SCAN, 390 eV in PBEsol and 570 eV in LAK. The conductance per area, G, is averaged over the electrons' energies at 300 K, with the atoms at rest, and is summed over 1,032 inequivalent k-points in r²SCAN, which the program refined. With G₁ and G₂ the perfect crystals' ballistic conductances, the specific resistance is 1/G − (1/G₁ + 1/G₂)/2, a formula that takes the arriving electrons' directions to be randomised. 1 fΩ m² is 10⁻¹⁵ Ω m².", "adhesion": "The work of adhesion parts two materials. A bare lead is left with a perfect, pure face, for which any atoms come from or go to its bulk, and a film stays on its other side. The stack has the same layers from both ends, so only its upper side was parted. Each half keeps the stack's plane lattice, and was shaken and relaxed by r²SCAN+rVV10, with no search for reconstructions. The energies are single points with 28 k-points and 0.15 eV of smearing, extrapolated to none, each with a search for lower electronic states, which tries other magnetic orders in r²SCAN+rVV10 only. rev-vdW-DF2 and vdW-DF-cx use r²SCAN+rVV10's structures, scaled evenly to their own mean volume of the two leads."}, "checks_and_errors": {"resistance": "This method missed its lab check. On sharp joins of 27 pairs of elemental metals, the main method differed from the resistances measured in cold, mostly sputtered multilayers by a factor of 1.8 on average, with 16 too high, and several off by over threefold. A magnet counted by a quarter of the sum of its two spins' resistances. Without the 4 pairs that mix most in those samples the mean factor was 1.6. Where two pairs' measurements differ by over 75%, it ordered them rightly 83% of the time. Through a layer of h-BN it was many orders of magnitude under the one measurement, whose transferred sheet may not have been in clean contact. We found no usable measurement for a conducting liner, a residue or a compound's join. As a second code, SIESTA with TBtrans repeated 88 of our smaller junctions in PBEsol, on the same structures and by the same formula. Of those, 53 had a liner or residue, and 81 were drawn at random. It gave no result on 2 more. It hadn't finished 2 more. Our DFT code's whole resistance differed from SIESTA's by a median 1.9%, and by at most 17%.", "adhesion": "Works of adhesion missed our lab check, on 12 similar pairs, nearly all with Cu. Clean cells at 0 K differed from the measurements, most of which were made hot, by 99% of their size on average (10 too high).", "our_tests_of_these_stacks": "In 12 stacks, longer leads with refined k-points moved the resistance by under 4%, but by 9% through graphene. In eight, denser k-points moved the work by under 1%. Relaxing 4 Å more of each lead moved the work by up to 3%, and the resistance by up to 4% in six joins and by 5, 9 and 21% through three crystalline films. In 11 such stacks drawn at random, a search of twice the effort from another seed found a form over 0.01 J/m² lower once, by 0.08 J/m². The match matters more: Mo(001) | TiN(001) | Mo(001) had about three times the resistance and twice the adhesion with Mo[100] along TiN[110], atom for atom, as with their cube axes aligned, at 8:9 cells. ", "limits": "The film has no vacancies or grain boundaries, and its atoms are at rest, so it lacks a real film's own resistivity, and its resistance needn't rise with its thickness. A real liner is often amorphous, off its formula or oxidised. A small repeat has no widely spaced misfit dislocations, and fixes the crystals' orientation and strain."}, "layers_in_r²SCAN+rVV10": {"lower MoSi2": {"crystal": "C11b", "surface_cells": 4, "principal_strains_in_the_plane_percent": [-0.9, -1.0], "strain_along_the_normal_percent": 0.3}, "graphene": {"crystal": "graphene", "surface_cells": 13, "principal_strains_in_the_plane_percent": [1.1, 0.9], "height_from_its_lowest_atom_to_its_highest_A": 0.13, "mean_and_largest_distance_of_an_atom_from_its_crystal's_site_A": [0.02, 0.07], "least_angle_between_its_closest_rows_(zigzag_in_the_sheet)_and_those_of_the_crystal_below_deg": 16}, "upper MoSi2": {"crystal": "C11b", "surface_cells": 4, "principal_strains_in_the_plane_percent": [-0.9, -1.0], "strain_along_the_normal_percent": 0.3, "least_angle_between_its_closest_rows_(zigzag_in_the_sheet)_and_those_of_the_crystal_below_deg": 16}, "atoms_added_to_the_lower_and_the_upper_lead's_perfect_face": [0, 0]}, "resistance": {"by_method": {"r²SCAN": {"specific_resistance_fOhm_m2": 14.7, "conductance_per_fOhm_m2": 0.04263, "perfect_crystal's_ballistic_conductance_per_fOhm_m2": 0.114, "percent_of_channels_reflected": 62.6, "program's_estimate_of_the_k_sum's_error_in_the_conductance_percent": 1.0}, "PBEsol": {"specific_resistance_fOhm_m2": 11.8, "conductance_per_fOhm_m2": 0.05007, "perfect_crystal's_ballistic_conductance_per_fOhm_m2": 0.123, "percent_of_channels_reflected": 59.3, "program's_estimate_of_the_k_sum's_error_in_the_conductance_percent": 0.9}, "LAK": {"specific_resistance_fOhm_m2": 16.6, "conductance_per_fOhm_m2": 0.03846, "perfect_crystal's_ballistic_conductance_per_fOhm_m2": 0.107, "percent_of_channels_reflected": 64.0, "change_in_the_resistance_on_every_other_k_point_percent": -3.8}}, "range_across_methods_as_percent_of_their_mean": 33.4, "what_it_adds_to_a_via_of_10_by_10_nm_in_r²SCAN_ohm": 147}, "adhesion": {"graphene | upper MoSi2": {"work_of_adhesion_J_m2": {"r²SCAN+rVV10": 0.5, "rev-vdW-DF2": 0.47, "vdW-DF-cx": 0.55}, "work_functions_of_the_parted_faces_in_r²SCAN+rVV10_eV": {"lower half": 3.93, "upper half": 4.19}}}, "with_copper_for_comparison": {"Cu(111) | one sheet of graphene | Cu(111)": {"specific_resistance_fOhm_m2": {"r²SCAN": 21.9, "PBEsol": 17.9, "LAK": 26.0}, "work_of_adhesion_J_m2": {"r²SCAN+rVV10": 0.52, "rev-vdW-DF2": 0.4, "vdW-DF-cx": 0.48}}}, "bonds_and_charges_in_r²SCAN+rVV10": {"lower MoSi2 | graphene": {"spacing_of_the_two_first_layers_A": 3.3, "their_ranges_of_heights_A": [0.07, 0.13], "pairs_of_the_two_materials": {"Si-C": {"shortest_A": 3.3}, "Mo-C": {"shortest_A": 3.28}}, "atoms_at_the_interface": {"lower MoSi2": {"Si": {"atoms": 8, "mean_bader_charge_e": -0.05}, "Mo": {"atoms": 4, "mean_bader_charge_e": 0.14}}, "graphene": {"C": {"atoms": 26, "mean_bader_charge_e": -0.03}}}}, "graphene | upper MoSi2": {"spacing_of_the_two_first_layers_A": 3.3, "their_ranges_of_heights_A": [0.13, 0.08], "pairs_of_the_two_materials": {"C-Si": {"shortest_A": 3.29}, "C-Mo": {"shortest_A": 3.27}}, "atoms_at_the_interface": {"graphene": {"C": {"atoms": 26, "mean_bader_charge_e": -0.03}}, "upper MoSi2": {"Mo": {"atoms": 4, "mean_bader_charge_e": 0.14}, "Si": {"atoms": 8, "mean_bader_charge_e": -0.05}}}}, "the leads' deeper relaxed planes": {"lower MoSi2": {"Si": {"atoms": 16, "mean_bader_charge_e": -0.05}, "Mo": {"atoms": 8, "mean_bader_charge_e": 0.13}}, "upper MoSi2": {"Mo": {"atoms": 8, "mean_bader_charge_e": 0.13}, "Si": {"atoms": 16, "mean_bader_charge_e": -0.05}}}, "net_bader_charge_e_per_nm2": {"lower MoSi2": 0.5, "graphene": -1.1, "upper MoSi2": 0.5}}, "notes": ["In r²SCAN, PBEsol and LAK: a crystal has few channels. "], "structure": {"about": "The relaxed slab. Its first 24 atoms and its next 24 are perfect crystal, which the lower and the upper lead continue.", "cell_A": [[8.9374, 0.0, 0.0], [4.4604, 7.7448, 0.0], [0.0, 0.0, 38.0]], "atoms_A": [["Si", 2.244, 1.297, 8.767], ["Si", 8.942, 5.169, 8.767], ["Si", 6.712, 1.297, 8.767], ["Si", 4.474, 5.169, 8.767], ["Si", 8.924, 2.575, 8.767], ["Si", 6.685, 6.448, 8.767], ["Si", 4.455, 2.575, 8.767], ["Si", 11.154, 6.448, 8.767], ["Mo", 0.0, 0.0, 8.767], ["Mo", 6.699, 3.872, 8.767], ["Mo", 4.469, 0.0, 8.767], ["Mo", 2.23, 3.872, 8.767], ["Si", 10.062, 3.233, 6.5], ["Si", 7.823, 7.106, 6.5], ["Si", 5.593, 3.233, 6.5], ["Si", 12.292, 7.106, 6.5], ["Si", 7.805, 4.512, 6.5], ["Si", 1.106, 0.639, 6.5], ["Si", 3.336, 4.512, 6.5], ["Si", 5.575, 0.639, 6.5], ["Mo", 7.818, 1.936, 6.5], ["Mo", 5.58, 5.809, 6.5], ["Mo", 3.349, 1.936, 6.5], ["Mo", 10.048, 5.809, 6.5], ["Mo", 9.939, 5.699, 28.897], ["Mo", 3.24, 1.827, 28.897], ["Mo", 5.47, 5.699, 28.897], ["Mo", 7.709, 1.827, 28.897], ["Si", 5.465, 0.53, 28.897], ["Si", 3.227, 4.402, 28.897], ["Si", 0.997, 0.53, 28.897], ["Si", 7.695, 4.402, 28.897], ["Si", 12.183, 6.996, 28.897], ["Si", 5.484, 3.124, 28.897], ["Si", 7.714, 6.996, 28.897], ["Si", 9.952, 3.124, 28.897], ["Mo", 11.058, 3.763, 31.164], ["Mo", 8.82, 7.635, 31.164], ["Mo", 6.59, 3.763, 31.164], ["Mo", 13.288, 7.635, 31.164], ["Si", 11.045, 6.338, 31.164], ["Si", 4.346, 2.466, 31.164], ["Si", 6.576, 6.338, 31.164], ["Si", 8.815, 2.466, 31.164], ["Si", 4.364, 5.06, 31.164], ["Si", 6.603, 1.187, 31.164], ["Si", 8.833, 5.06, 31.164], ["Si", 2.134, 1.187, 31.164], ["Si", 10.065, 3.241, 15.549], ["Si", 7.837, 7.122, 15.556], ["Si", 5.606, 3.239, 15.54], ["Si", 12.305, 7.101, 15.556], ["Si", 7.792, 4.494, 15.558], ["Si", 1.1, 0.631, 15.545], ["Si", 3.326, 4.514, 15.553], ["Si", 5.559, 0.636, 15.54], ["Mo", 7.817, 1.918, 15.489], ["Mo", 5.591, 5.806, 15.498], ["Mo", 3.346, 1.953, 15.485], ["Mo", 10.041, 5.812, 15.504], ["Si", 8.944, 5.17, 13.324], ["Si", 2.245, 1.3, 13.318], ["Si", 4.477, 5.171, 13.322], ["Si", 6.715, 1.295, 13.317], ["Si", 6.685, 6.447, 13.322], ["Si", 8.922, 2.572, 13.32], ["Si", 11.151, 6.446, 13.324], ["Si", 4.453, 2.577, 13.317], ["Mo", 6.7, 3.872, 13.281], ["Mo", 0.001, -0.003, 13.281], ["Mo", 2.228, 3.876, 13.283], ["Mo", 4.468, 0.0, 13.28], ["Si", 7.817, 7.102, 11.035], ["Si", 10.056, 3.231, 11.036], ["Si", 12.286, 7.101, 11.036], ["Si", 5.588, 3.23, 11.034], ["Si", 1.111, 0.641, 11.036], ["Si", 7.811, 4.515, 11.035], ["Si", 5.58, 0.642, 11.034], ["Si", 3.341, 4.515, 11.036], ["Mo", 5.58, 5.808, 11.028], ["Mo", 7.818, 1.936, 11.029], ["Mo", 10.048, 5.809, 11.029], ["Mo", 3.349, 1.937, 11.029], ["C", 4.614, 0.409, 18.883], ["C", 2.205, 1.004, 18.836], ["C", 8.734, 1.603, 18.813], ["C", 6.327, 2.196, 18.867], ["C", 3.924, 2.792, 18.832], ["C", 10.451, 3.387, 18.849], ["C", 8.044, 3.987, 18.856], ["C", 5.635, 4.58, 18.839], ["C", 3.234, 5.174, 18.817], ["C", 9.762, 5.77, 18.771], ["C", 7.356, 6.367, 18.823], ["C", 4.947, 6.964, 18.822], ["C", 11.48, 7.557, 18.808], ["C", 4.953, 1.8, 18.866], ["C", 2.548, 2.394, 18.829], ["C", 9.076, 2.992, 18.836], ["C", 6.669, 3.587, 18.9], ["C", 4.262, 4.185, 18.83], ["C", 10.797, 4.779, 18.815], ["C", 8.388, 5.372, 18.815], ["C", 5.982, 5.971, 18.795], ["C", 12.51, 6.567, 18.817], ["C", 10.106, 7.161, 18.815], ["C", 3.238, 0.01, 18.858], ["C", 0.831, 0.61, 18.833], ["C", 7.357, 1.204, 18.807], ["Mo", 11.043, 3.767, 22.173], ["Mo", 8.826, 7.651, 22.168], ["Mo", 6.588, 3.756, 22.161], ["Mo", 13.3, 7.623, 22.18], ["Si", 11.036, 6.332, 22.125], ["Si", 4.328, 2.47, 22.109], ["Si", 6.574, 6.325, 22.11], ["Si", 8.799, 2.453, 22.113], ["Si", 4.372, 5.061, 22.118], ["Si", 6.622, 1.188, 22.12], ["Si", 8.841, 5.078, 22.105], ["Si", 2.146, 1.195, 22.12], ["Mo", 3.24, 1.829, 24.384], ["Mo", 9.937, 5.7, 24.383], ["Mo", 7.709, 1.827, 24.385], ["Mo", 5.473, 5.696, 24.382], ["Si", 3.223, 4.401, 24.345], ["Si", 5.463, 0.531, 24.345], ["Si", 7.693, 4.401, 24.339], ["Si", 0.996, 0.527, 24.347], ["Si", 5.486, 3.124, 24.341], ["Si", 12.186, 6.996, 24.348], ["Si", 9.952, 3.125, 24.344], ["Si", 7.717, 6.999, 24.341], ["Mo", 8.82, 7.636, 26.636], ["Mo", 11.058, 3.763, 26.636], ["Mo", 13.289, 7.635, 26.636], ["Mo", 6.59, 3.762, 26.636], ["Si", 4.352, 2.47, 26.629], ["Si", 11.05, 6.341, 26.63], ["Si", 8.82, 2.469, 26.63], ["Si", 6.582, 6.341, 26.628], ["Si", 6.598, 1.184, 26.63], ["Si", 4.36, 5.056, 26.629], ["Si", 2.129, 1.185, 26.629], ["Si", 8.827, 5.057, 26.629]]}, "run_times": ["r²SCAN+rVV10 relaxation of a bulk crystal, in our DFT code (3 atoms): 14 s on 16 vCPUs (AMD EPYC).", "r²SCAN+rVV10 relaxation of a bulk crystal, in our DFT code (4 atoms): 7 s on 8 vCPUs (AMD EPYC).", "r²SCAN+rVV10 relaxation of the bulk crystals on their common plane lattice, in our DFT code (3 atoms): 59 s on 16 vCPUs (AMD EPYC).", "search for the stack's forms with the learned potentials PET-MAD-XS and PET-MAD, 2 runs (146 atoms): 841 to 1,001 s each on 16 vCPUs (AMD EPYC, Intel Xeon).", "r²SCAN+rVV10 relaxation of the stack, in our DFT code, 3 runs (146 atoms): 17 to 77 s each on one H200.", "r²SCAN+rVV10 relaxation of the stack, in our DFT code, which ended unfinished (146 atoms): 80 s on one H200.", "r²SCAN+rVV10 single point, in our DFT code, 3 runs (60 to 146 atoms): 27 to 42 s each on one H200.", "r²SCAN+rVV10 relaxation of one of the parted halves, in our DFT code, 2 runs (60 to 86 atoms): 8 to 18 s each on one H200.", "rev-vdW-DF2 relaxation of a bulk crystal, in our DFT code (3 atoms): 21 s on 16 vCPUs (AMD EPYC).", "rev-vdW-DF2 single point, in our DFT code, 3 runs (60 to 146 atoms): 15 to 28 s each on one H200.", "vdW-DF-cx relaxation of a bulk crystal, in our DFT code (3 atoms): 16 s on 16 vCPUs (AMD EPYC).", "vdW-DF-cx single point, in our DFT code, 3 runs (60 to 146 atoms): 16 to 26 s each on one H200.", "r²SCAN transmission in our DFT code, 2 runs (266 atoms): 126 to 512 s each on one H200.", "PBEsol transmission in our DFT code, 2 runs (266 atoms): 114 to 699 s each on one H200.", "LAK transmission in our DFT code (266 atoms): 139 s on one H200."]}